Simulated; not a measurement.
{"step": "HCHO* → CH2* + O*", "covered_by": "CH2CHCHCH2*, 2 in the cell, or 1.8 a nm²", "face": "Mo(110)", "about": "Part of a network of reactions for the thermal atomic layer deposition of Mo on itself. The slab was cut from the crystal at rev-vdW-DF2's lattice (a = 3.149 Å), and is 6.7 Å thick, with its lowest 50% of atoms held. In rev-vdW-DF2's tests of this slab with Cl, CO and an adatom, a finer k-mesh than the energies' moved an energy of adsorption by up to 0.03 eV (1.5%), a wider cell (where the site was the same) by 0.02 eV (0.8%), and more held layers by 0.02 eV (0.9%), where the percentages are of those energies' mean size. ", "method": "Plane-wave PAW DFT in our DFT code. rev-vdW-DF2 made the structures and vibrations, from starts that learned potentials proposed, and r²SCAN+rVV10, optB88-vdW and RPBE are single points on those structures. optB88-vdW is close kin to rev-vdW-DF2, so their agreement shows little. RPBE has no dispersion, so it binds large fragments too weakly, to the slab and to each other. A star marks what is adsorbed. Energies are electronic, with no zero-point energy unless they say so. PET-MAD ran with D3 dispersion. The slab is Mo64, with its lowest 32 atoms held, in a cell of 1.12 nm² by 22.5 Å, with a dipole correction. Its k-mesh is 2×2 shifted for structures and 3×3 for energies, which are extrapolated from a Gaussian smearing of 0.2 eV. Each energy had a search for lower electronic states. rev-vdW-DF2's also tested for a magnet, and the other methods have spin only where it found one. In a bond or a structure the slab's atoms are marked (s) and the layer's (l), and z is from the slab's highest atom under the layer alone. Atoms count as bonded within 1.22 times the sum of their covalent radii plus 0.1 Å, and hollows of different stacking aren't told apart. Wavenumbers are with the slab held still, so by the reduced mass the stretch of a bond to one of its atoms is too low, by up to about half where that atom is much the lighter. The layer is held still too, so the stretch of a heavy atom's bond to one of its light atoms can be several times too low. The layer's copies are spectators, and whatever the equation names is added to them. Every structure has that same count, which stay whole on the slab but are arranged anew, and its energy is taken against the layer alone, as its own search arranged it, which needn't be the lowest way. What is added can squeeze the spectators into the rest of a small cell, which can cost more than on a wide face at this coverage. Only a metal atom that is added, bare or in a complex, may bond to spectators, and not if one of its ligands is their like. Any other bond to one counts as another species, and so as another step. Whether such a layer would form, or last at a process's temperature, isn't tested here. Each reactant and product is at its lowest found, in a cell of its own with the whole layer.", "the_layer_alone_in_rev-vdW-DF2": {"copies_by_their_bonds": {"C to 2 Mo (×4); H to 1 Mo": 1, "C to 1 Mo; C to 2 Mo (×2); C to 3 Mo; H to 1 Mo (×2)": 1}}, "search": "The learned potential PET-MAD began 18 scans and 40 guesses with the bonds half made, tried tops in 112 further arrangements of the spectators, and refined the lowest. DFT tried 3 of its lowest paths, and a lower one may exist. Moves between sites, of the spectators too, are taken to be faster than the step.", "known_errors": ["Against 15 barriers of small molecules on Ru, Rh, Ir and NiAl, derived from measurements (three are those of functionals that match molecular beams, one of them RPBE), the mean absolute error was 0.41 eV (46% of the mean size) in rev-vdW-DF2, 0.50 (55%) in r²SCAN+rVV10, 0.35 (39%) in optB88-vdW and 0.16 (18%) in RPBE. On average rev-vdW-DF2 put the 7 from the gas 0.56 eV (77%) too low, the 5 splittings on the surface 0.29 eV (31%) too low and the 3 recombinations 0.28 eV (22%) too high. In rev-vdW-DF2, 29 differences between them of over 0.2 eV (0.87 on average) were 58% off, and 86% had the right sign. So rev-vdW-DF2 missed our pass mark (0.2 eV and 25%, with differences under 50% off and 85% right in sign). RPBE met it. Trends between faces are barely tested. No measured case had a halogen, a precursor or a large ligand, or was on Mo or a silicide.", "That check is of clean faces. Among spectators only two values were checked, water's binding among O on Ru and CO's barrier to burning among O on Rh (with 0.44 of a layer, against the measured 0.5), and the mean absolute error was 0.18 eV (20% of the mean size) in rev-vdW-DF2, 0.33 (37%) in r²SCAN+rVV10, 0.18 (21%) in optB88-vdW and 0.27 (30%) in RPBE. These are too few for a pass.", "A lower arrangement may exist. A fragment that is no step's reactant has seldom had such a start.", "Of 161 random states and tops on covered faces, a search twice as long from another seed found one lower by over 0.1 eV for 29 (18%), by 1.12 eV at most, and only a higher one for 25. It found one for 1 of the 2 that had none.", "In 14 random cases with no spin in the narrower cells, VASP's r²SCAN+rVV10 gave the saddles' heights over their two ends within 0.008 eV of this program's on average (1.0% of their mean size), and 0.04 eV at worst."], "outcome": "The top is a saddle that was converged on DFT's forces, with a negative curvature along its mode. DFT relaxations from its two sides gave the structures before and after it. Those could stop at 0.05 eV/Å, so either may be a shelf and no true minimum.", "top_above_the_reactants_eV": {"covered": {"rev-vdW-DF2": 0.45, "r²SCAN+rVV10": 0.5, "optB88-vdW": 0.48, "RPBE": 0.49, "range": "0.05 eV, 10% of their mean size (0.05 eV without RPBE)"}, "clean": {"rev-vdW-DF2": 0.41, "r²SCAN+rVV10": 0.47, "optB88-vdW": 0.39, "RPBE": 0.42}}, "top_above_the_free_molecule_eV": {"covered": {"rev-vdW-DF2": -1.98, "r²SCAN+rVV10": -2.22, "optB88-vdW": -1.94, "RPBE": -1.09, "range": "1.13 eV, 63% of their mean size (0.28 eV without RPBE)", "signs": "agree"}, "clean": {"rev-vdW-DF2": -1.98, "r²SCAN+rVV10": -2.21, "optB88-vdW": -1.94, "RPBE": -1.14}}, "top_above_the_products_eV": {"covered": {"rev-vdW-DF2": 2.04, "r²SCAN+rVV10": 2.28, "optB88-vdW": 2.02, "RPBE": 1.98, "range": "0.30 eV, 14% of their mean size (0.26 eV without RPBE)"}, "clean": {"rev-vdW-DF2": 1.94, "r²SCAN+rVV10": 2.12, "optB88-vdW": 1.93, "RPBE": 1.92}}, "reaction_energy_eV": {"covered": {"rev-vdW-DF2": -1.59, "r²SCAN+rVV10": -1.78, "optB88-vdW": -1.54, "RPBE": -1.49, "range": "0.29 eV, 18% of their mean size (0.24 eV without RPBE)", "signs": "agree"}, "clean": {"rev-vdW-DF2": -1.52, "r²SCAN+rVV10": -1.65, "optB88-vdW": -1.54, "RPBE": -1.5}}, "rise_of_the_top_from_the_clean_face_eV": {"rev-vdW-DF2": 0.0, "r²SCAN+rVV10": -0.01, "optB88-vdW": 0.0, "RPBE": 0.05, "range": "0.06 eV, of values near zero (0.01 eV without RPBE)", "signs": "too near zero to tell"}, "rates": {"about": "By transition-state theory, at kT/h over the highest in free energy of the top and the two sides, with no tunnelling, diffusion or count of equivalent paths. Where two fragments meet, a constant is per site, and is to be multiplied by both coverages. The adsorbate's atoms vibrate harmonically on a rigid slab, with imaginary modes and those under 50 cm⁻¹ raised to that, which understates the entropy of what is loosely bound. They leave out the layer's own vibrations and the entropy of its arrangements.", "°C": [200, 300, 400], "forward": {"rev-vdW-DF2_zero_point_change_to_the_top_eV": -0.07, "rev-vdW-DF2_prefactor_over_the_top_at_300_°C_per_s": "1.1e+13", "log10_rate_constant_per_s": {"rev-vdW-DF2": [8.9, 9.7, 10.2], "r²SCAN+rVV10": [8.4, 9.3, 9.9], "optB88-vdW": [8.6, 9.5, 10.1], "RPBE": [8.5, 9.3, 9.9], "range": [0.5, 0.4, 0.3], "range_without_RPBE": [0.5, 0.4, 0.3]}}, "backward": {"rev-vdW-DF2_zero_point_change_to_the_top_eV": 0.02, "rev-vdW-DF2_prefactor_over_the_top_at_300_°C_per_s": "5.8e+12", "log10_rate_constant_per_s": {"rev-vdW-DF2": [-9.3, -5.4, -2.7], "r²SCAN+rVV10": [-11.7, -7.5, -4.5], "optB88-vdW": [-9.0, -5.2, -2.5], "RPBE": [-8.6, -4.9, -2.3], "range": [3.1, 2.6, 2.2], "range_without_RPBE": [2.7, 2.3, 2.0]}}, "from_the_gas": {"about": "Of an ideal gas that is trapped at every collision, and then either leaves or takes this step, on 15 sites a nm². It assumes a free way to where the path begins, which may be a ready hole in the layer, so the real chance may be orders of magnitude lower.", "collisions_per_site_and_s_at_10_Pa": [15000.0, 13000.0, 12000.0], "log10_chance_per_collision_if_the_way_in_is_free": {"rev-vdW-DF2": [0.0, 0.0, 0.0], "r²SCAN+rVV10": [0.0, 0.0, 0.0], "optB88-vdW": [0.0, 0.0, 0.0], "RPBE": [0.0, 0.0, 0.0], "range": [0.0, 0.0, 0.0], "range_without_RPBE": [0.0, 0.0, 0.0]}}}, "in_rev-vdW-DF2": {"apart": {"HCHO*": "C to 3 Mo; H to 1 Mo; O to 2 Mo", "CH2*": "C to 3 Mo; H to 1 Mo", "O*": "O to 3 Mo"}, "along_the_path": {"before": {"eV_against_the_top_on_the_structures_mesh": -0.45, "parting_C1–O4_Å": 1.44, "bonded": "C to 3 Mo; H to 1 Mo; O to 2 Mo"}, "top": {"eV_against_the_top_on_the_structures_mesh": 0.0, "parting_C1–O4_Å": 1.9, "bonded": "C to 3 Mo; H to 1 Mo; O to 2 Mo"}, "after": {"eV_against_the_top_on_the_structures_mesh": -1.73, "parting_C1–O4_Å": 2.92, "bonded": "C to 3 Mo; H to 1 Mo; O to 3 Mo"}}, "at_the_top": {"bonds_to_the_slab_Å": {"C1–Mo(s)": [2.22, 2.25, 2.54], "H2–Mo(s)": [2.05], "O4–Mo(s)": [2.01, 2.09]}, "own_bonds_Å": {"C1–H2": 1.15, "C1–H3": 1.1}, "bader_charge_e": -1.3, "bader_charges_e": {"C1": -0.44, "H2": 0.0, "H3": 0.08, "O4": -0.94}, "work_function_eV": {"the_layer_alone": 3.87, "with_it": 3.8}, "wavenumbers_cm-1": "514i 163 254 302 444 496 547 735 895 1396 2474 3004", "to_the_nearest_spectators_Å": ["C1–H(l) 3.25", "H3–H(l) 3.45"], "structure_Å": "C1 0.00 0.00 1.53; H2 -1.01 -0.42 1.86; H3 0.54 0.13 2.47; O4 -0.75 1.74 1.46; Mo(s) -1.31 -0.78 -0.14; Mo(s) 1.38 -0.64 -0.09; Mo(s) 0.53 1.89 -0.09; Mo(s) -2.20 1.90 -0.05; H(l) 1.10 -2.84 2.64; H(l) 3.47 1.80 1.73"}}, "doubts": ["The barrier to getting through the layer from the gas has no estimate here, and may be what limits this step."], "run_times": ["a search for a fragment's layers with the learned potential PET-MAD (114 atoms): 840 s on 16 vCPUs (AMD EPYC).", "anneals by molecular dynamics, and relaxations with a learned potential, and not DFT (84 atoms): 120 s on one shared H100.", "relaxations with a learned potential, and not DFT (84 atoms): 2 s on one shared H100.", "rev-vdW-DF2 relaxation of a slab in our DFT code, 4 runs (84 atoms): 75 to 103 s each on 16 vCPUs (AMD EPYC).", "rev-vdW-DF2 single point on a slab in our DFT code, with a search for lower electronic states, 4 runs (84 to 88 atoms): 33 to 757 s each on 16 vCPUs (AMD EPYC, Intel Xeon).", "a search for a fragment's poses with the learned potential PET-MAD (68 atoms): 79 s on 16 vCPUs (AMD EPYC).", "a search for a step's saddles with the learned potential PET-MAD, 2 runs (68 to 88 atoms): 536 to 1,359 s each on 16 vCPUs (AMD EPYC, Intel Xeon).", "a search for a fragment's poses among spectators with the learned potential PET-MAD (88 atoms): 540 s on 16 vCPUs (Intel Xeon).", "rev-vdW-DF2 search for a saddle and its ends in our DFT code, with the learned potential PET-MAD choosing the steps (88 atoms): 657 s on 16 vCPUs (AMD EPYC).", "r²SCAN+rVV10 single point on a slab in our DFT code, with a search for lower electronic states, 2 runs (84 to 88 atoms): 136 to 206 s each on 16 vCPUs (AMD EPYC).", "optB88-vdW single point on a slab in our DFT code, with a search for lower electronic states, 2 runs (84 to 88 atoms): 70 to 81 s each on 16 vCPUs (AMD EPYC, Intel Xeon).", "RPBE single point on a slab in our DFT code, with a search for lower electronic states, 2 runs (84 to 88 atoms): 57 to 68 s each on 16 vCPUs (AMD EPYC).", "rev-vdW-DF2 force constants of an adsorbate by finite differences in our DFT code (88 atoms): 308 s on 16 vCPUs (AMD EPYC)."]}